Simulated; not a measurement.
{"formula": "BaCa2Te3", "space_group": "P-3m1", "property": "dielectric response", "method": {"name": "r²SCAN perturbation theory for the field, and r²SCAN+rVV10 finite displacements for the vibrations, at 0 K", "program": "dft", "known_error": "In our tests against measurements, in r²SCAN, electronic permittivities of main-group and closed-shell compounds were typically 4% too high (65 crystals), and static ones under 20 were 4% off (85, mostly measured at room temperature)."}, "notes": ["The indices and the reflectance, at normal incidence, hold well below the gap and above the vibrations, and the polarisability is by Clausius and Mossotti's relation. A single permittivity is a mean over directions, and the single index and the reflectance follow from the mean electronic permittivity. The principal indices are listed lowest first, and the birefringence is their spread.", "Tensors have x along a and y in the plane of a and b, and a Born tensor is that of the atom at its site's listed position, with a row for each direction of the field. An element's sites are numbered in the structure's order.", "The listed frequencies are harmonic, at Γ and transverse, with each degenerate set given once. Stability away from Γ wasn't calculated.", "The values leave out spin–orbit coupling.", "The remaining notes are on the crystal's structure and ground state.", "The gap in r²SCAN+rVV10 is typically 20 to 30% too narrow, by our tests.", "With spin–orbit coupling a gap in r²SCAN+rVV10 is usually too narrow, so it needn't be nearer the real one than the gap without."], "structure": {"cell": {"a": 4.638, "c": 11.419}, "sites": [["Ba", "1a", 0, 0, 0], ["Ca", "2d", "1/3", "2/3", 0.3439], ["Te", "1b", 0, 0, 0.5], ["Te", "2d", "1/3", "2/3", 0.8104]], "relaxed_in": "r²SCAN+rVV10", "starting_structure": "a calculated one from the Alexandria database"}, "values": {"static_permittivity": 11.4, "electronic_permittivity": 5.83, "ionic_permittivity": 5.59, "refractive_index": 2.42, "principal_refractive_indices": [2.408, 2.408, 2.429], "birefringence": 0.021, "reflectance_below_the_gap": 0.172, "electronic_polarisability_Å3_per_formula_unit": 31.3, "static_permittivity_tensor": [[11.4, 0, 0], [0, 11.4, 0], [0, 0, 11.5]], "electronic_permittivity_tensor": [[5.8, 0, 0], [0, 5.8, 0], [0, 0, 5.9]], "born_charges_e": [{"site": "Ba", "mean": 2.57, "tensor": [[2.44, 0, 0], [0, 2.44, 0], [0, 0, 2.83]]}, {"site": "Ca", "mean": 2.37, "tensor": [[2.42, 0, 0], [0, 2.42, 0], [0, 0, 2.26]]}, {"site": "Te1", "mean": -2.4, "tensor": [[-2.45, 0, 0], [0, -2.45, 0], [0, 0, -2.3]]}, {"site": "Te2", "mean": -2.45, "tensor": [[-2.42, 0, 0], [0, -2.42, 0], [0, 0, -2.52]]}], "infrared_active_frequencies_cm-1": [64, 89, 99, 125, 152, 182], "permittivity_that_each_adds": [0.22, 0.23, 0.62, 1.21, 2.88, 0.44], "other_optical_frequencies_cm-1": [72, 97, 146, 214], "highest_polar_longitudinal_frequency_cm-1": 211}, "ground_state": {"method": "r²SCAN+rVV10", "program": "dft", "energy_above_hull_meV_per_atom": 25, "magnetic_order": "none"}, "notes_on_the_results": {"notes": ["Of the 5.59 that the ions add to the mean permittivity, 2.88 comes from the vibration at 152 cm⁻¹ (kinetic energy 79% Ca and 21% Te), 1.21 from that at 125 cm⁻¹ (54% Te and 38% Ba) and 0.62 from that at 99 cm⁻¹ (59% Te and 40% Ba). The lowest vibration that adds 0.1 or more is at 64 cm⁻¹ (56% Te and 37% Ba), and adds 0.22. The polar vibrations' mean frequency, weighted by what each adds and taken over inverse squares, is 124 cm⁻¹.", "The lowest optical vibration's kinetic energy is 56% Te and 37% Ba, and the highest one's 92% Ca.", "The structure's symmetry forbids piezoelectricity."]}, "run_times": {"this_property": ["r²SCAN+rVV10 finite-difference Γ-point phonons with their ground state (6 atoms, 72 k-points): 20 s on 16 vCPUs (AMD EPYC).", "r²SCAN DFPT permittivity and Born charges with their ground state (6 atoms, 72 k-points, further k-points of its own for the field's response): 84 s on 4 vCPUs (Intel Xeon).", "Together these used 11 vCPU-minutes."]}}